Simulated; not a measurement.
{"formula": "Cu3SbSe4", "space_group": "I-42m", "property": "the elastic constants, and the bulk, shear and Young's moduli", "method": {"name": "small strains, starting from the crystal as relaxed in r²SCAN+D3", "program": "our DFT code", "run_in": "r²SCAN+D3", "as_run": ["Our DFT code strained the relaxed crystal, in r²SCAN+D3."], "in_general": "The cell is strained slightly along each independent direction, its atoms are relaxed, and the elastic constants are read from the stresses, in the ground state's own method and magnetic order. The moduli are Hill's means for a dense polycrystal at 0 K. They say how a perfect crystal gives at first, and nothing of when it yields or breaks. Our DFT code, VASP or ABINIT gives the forces and stresses, and our own scripts fit the constants to them. Outside our DFT code they also relax the atoms, and they correct VASP's stress for its cutoff."}, "notes": ["Our DFT code strained the relaxed crystal, in r²SCAN+D3."], "values": {"bulk_modulus_in_GPa": 69, "shear_modulus_in_GPa": 24, "Young's_modulus_in_GPa": 64}, "structure": {"cell": {"a": 5.629, "c": 11.214}, "sites": [["Cu", "2a", 0, 0, 0], ["Cu", "4d", 0, 0.5, 0.25], ["Sb", "2b", 0, 0, 0.5], ["Se", "8i", 0.2339, 0.2339, 0.1338]], "relaxed_in": "r²SCAN+D3", "starting_structure": "a measured one from the Crystallography Open Database"}, "notes_on_the_results": {"notes": ["Elastic constants in GPa (atoms relaxed under strains of about 2%, x along a and y in the plane of a and b): C₁₁ = 89.0, C₁₂ = 59.2, C₁₃ = 58.9, C₃₃ = 87.8, C₄₄ = 33.3, C₆₆ = 31.6.", "A polycrystal, by Hill's mean: bulk modulus 68.9 GPa, shear modulus 23.8 GPa, Young's modulus 64.0 GPa, Poisson's ratio 0.35."]}, "run_times": {"this_calculation": ["Our DFT code, r²SCAN+D3 relaxation in a fixed cell for the elastic constants, 4 runs (8 atoms, 12×12×12 k-mesh): from 5.7 min (5 steps) to 13 min (6 steps) on 16 vCPUs (Intel Xeon), summing to 34 min."]}}